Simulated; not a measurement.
{"material": "amorphous Hf₇₀Mg₂₂Si₈ oxynitride with 20% N", "family": "amorphous high-κ oxides", "design": {"base": "Hf", "second": "Si", "second_percent": 8, "third": "Mg", "third_percent": 22, "fourth": null, "fourth_percent": 0, "nitrogen": 20}, "nominal_atomic_percent": {"Hf": 26.74, "Mg": 8.4, "N": 12.36, "O": 49.44, "Si": 3.06}, "method": "One cell of this glass, which learned potentials quenched from the melt and DFT then relaxed. One cell's values scatter about the glass's. Springs kept the hot anions from pairing. So fast a quench leaves more disorder than a real glass has, and the composition may really crystallise or unmix. VASP then calculated the cells in r²SCAN+rVV10 at one k-point, without spin. A cell counts as relaxed if no force is over 0.15 eV/Å. A learned potential proposes how the ions follow a strain or a field, and directions in which it slides are pinned. That can leave one cell's modulus a fifth too high. The moduli are Voigt's averages, an upper bound. Neighbours are counted within 1.32 times the cation's usual distance to its three nearest anions, and their means are over the cations. The mean bond length averages each kind of bond's median. The formation energy is from the elements' crystals and molecules, whose runs had their own cutoff and k-meshes, with no correction. The electrons' responses are plain r²SCAN's. The spectrum is of independent electrons on a finer mesh, with the empty bands raised by HSE06's shift. Tauc's line is fitted where α is 30,000 to 200,000 per cm, and no gap is given where it ends well below the cells' lowest transitions. The index is at 633 nm, from ε∞ in a finite field, with that spectrum's dispersion.", "check_against_measurements": {"summary": "Against measurements on dense films and bulk glasses of oxides and oxynitrides, this method's mean error, and its root-mean-square error in a change, were: density 1% low and 5% (45 cases); Young's modulus 18% low and 21% (29 cases); index 1% high and 3% (34 cases); dielectric constant κ 3% low and 37% (76 cases); Tauc gap 13% low and 23% (31 cases, and 1 with no value). Over amorphous materials of all sorts, they were 1% high and 2% for 50 bond lengths, and 1% high and 13% for 53 coordination numbers. No formation energy or thermal conductivity was compared.", "properties": {"density": {"bar": "met", "least_change_taken_as_resolved": "12%"}, "Young's modulus": {"bar": "missed, with an error in a change of 21% (23% among films), against a bar of 11% and 64% for predicting no change", "least_change_taken_as_resolved": "26%"}, "refractive index": {"bar": "missed, with an error in a change of 4.1% among films, against a bar of 3.5% and 19% for predicting no change", "least_change_taken_as_resolved": "7%"}, "dielectric constant κ": {"bar": "missed, with an error in a change of 37% (45% among films), against a bar of 15% and 90% for predicting no change", "least_change_taken_as_resolved": "57%"}, "Tauc gap": {"bar": "missed, with an error in a change of 23%, against a bar of 9% and 39% for predicting no change", "least_change_taken_as_resolved": "26%"}, "mean bond length": {"bar": "missed, with an error in a change of 2.7% among films, against a bar of 2% and 22% for predicting no change", "least_change_taken_as_resolved": "4%"}, "mean coordination number": {"bar": "missed, with an error in a change of 13% (15% among films), against a bar of 10% and 69% for predicting no change", "least_change_taken_as_resolved": "17%"}}}, "atoms_in_the_cell": {"Hf": 26, "Mg": 8, "N": 12, "O": 48, "Si": 3}, "density_g_per_cm3": 8.143, "youngs_modulus_gpa": 121.747, "mean_coordination": 5.676, "mean_bond_length_angstrom": 2.083, "formation_energy_ev_per_atom": -3.102, "bulk_modulus_gpa": 119.943, "shear_modulus_gpa": 45.741, "failures": [], "structure_from_the_learned_potential": {"cubic_cell_side_angstrom": 10.62, "positions_angstrom": {"Hf": [[3.349, 6.999, 3.459], [10.592, 0.151, 6.164], [2.92, 4.21, 6.104], [6.899, 6.336, 8.83], [0.663, 7.623, 6.095], [6.33, 4.166, 6.422], [0.089, 1.918, 2.845], [4.706, 9.45, 1.299], [5.998, 0.914, 4.047], [1.443, 9.843, 3.487], [3.911, 7.049, 6.635], [2.976, 1.734, 0.449], [7.973, 1.79, 8.656], [1.541, 4.838, 1.201], [4.241, 3.562, 8.928], [7.627, 9.841, 6.468], [9.172, 4.243, 0.273], [0.953, 2.178, 8.839], [10.335, 10.386, 0.109], [1.389, 5.137, 8.792], [8.147, 9.903, 2.541], [6.109, 2.311, 0.87], [7.733, 3.646, 3.444], [2.293, 9.738, 8.746], [4.04, 6.953, 9.633], [9.739, 6.795, 3.114]], "Mg": [[4.786, 4.981, 1.631], [5.049, 0.564, 8.815], [7.098, 6.353, 1.491], [9.795, 7.157, 9.426], [6.181, 8.079, 3.906], [3.863, 10.038, 5.823], [9.525, 4.421, 7.279], [1.703, 7.89, 0.813]], "N": [[7.006, 10.477, 8.485], [1.557, 0.509, 10.271], [10.27, 10.62, 2.166], [7.897, 5.768, 7.18], [8.159, 7.885, 2.57], [6.025, 9.851, 2.784], [2.001, 3.554, 10.117], [1.307, 3.649, 7.283], [2.847, 8.72, 2.423], [4.729, 0.641, 0.516], [3.317, 5.502, 8.143], [2.148, 1.646, 2.372]], "O": [[2.165, 7.959, 7.617], [2.462, 6.227, 10.596], [0.079, 5.623, 10.434], [1.227, 0.511, 7.588], [6.536, 2.794, 4.87], [9.625, 6.429, 5.167], [0.054, 3.42, 1.447], [4.477, 3.169, 6.854], [9.816, 8.959, 6.572], [7.316, 7.908, 5.56], [0.367, 8.603, 10.106], [0.841, 6.581, 2.116], [5.197, 6.821, 2.678], [5.873, 10.515, 5.814], [0.701, 0.94, 4.521], [8.213, 9.994, 0.336], [3.782, 0.666, 4.358], [9.491, 2.997, 3.976], [2.241, 6.341, 5.315], [8.121, 10.46, 4.497], [5.45, 6.105, 0.029], [4.426, 3.431, 0.409], [7.348, 1.687, 2.526], [8.877, 0.821, 6.855], [6.567, 4.209, 1.807], [5.98, 2.246, 9.299], [9.796, 1.077, 9.333], [3.348, 1.749, 8.885], [5.902, 4.661, 8.415], [8.123, 5.888, 10.359], [4.332, 8.149, 4.985], [8.103, 8.132, 8.992], [6.001, 8.684, 10.493], [8.859, 5.143, 2.27], [0.244, 8.33, 3.994], [7.318, 5.312, 4.718], [3.063, 5.196, 2.492], [3.264, 8.707, 10.279], [9.937, 3.604, 9.048], [0.049, 6.321, 7.715], [5.305, 7.437, 8.044], [8.01, 2.612, 0.03], [7.897, 3.155, 7.231], [2.784, 3.176, 4.47], [4.804, 2.293, 2.825], [4.703, 5.472, 5.713], [1.793, 9.43, 5.503], [3.928, 9.968, 7.768]], "Si": [[8.043, 6.455, 5.69], [7.292, 9.366, 9.726], [3.339, 2.005, 3.512]]}}, "structure_relaxed_by_dft": {"cubic_cell_side_angstrom": 10.609, "positions_angstrom": {"Hf": [[3.314, 6.979, 3.454], [10.571, 0.143, 6.143], [2.912, 4.219, 6.085], [6.893, 6.323, 8.814], [0.649, 7.614, 6.089], [6.309, 4.158, 6.405], [0.073, 1.914, 2.843], [4.705, 9.435, 1.303], [5.988, 0.909, 4.055], [1.467, 9.861, 3.482], [3.901, 7.052, 6.637], [2.978, 1.736, 0.459], [7.954, 1.781, 8.646], [1.558, 4.831, 1.205], [4.226, 3.561, 8.913], [7.628, 9.811, 6.476], [9.177, 4.255, 0.283], [0.952, 2.188, 8.821], [10.314, 10.373, 0.098], [1.374, 5.153, 8.792], [8.157, 9.886, 2.555], [6.114, 2.306, 0.859], [7.725, 3.639, 3.441], [2.268, 9.729, 8.742], [4.054, 6.965, 9.629], [9.749, 6.793, 3.109]], "Mg": [[4.789, 4.971, 1.625], [5.027, 0.557, 8.81], [7.094, 6.349, 1.489], [9.781, 7.151, 9.411], [6.138, 8.072, 3.911], [3.865, 10.018, 5.822], [9.507, 4.425, 7.273], [1.707, 7.879, 0.803]], "N": [[6.982, 10.466, 8.479], [1.551, 0.515, 10.273], [10.267, 10.592, 2.163], [7.88, 5.756, 7.159], [8.158, 7.866, 2.552], [6.035, 9.837, 2.789], [2.022, 3.56, 10.103], [1.319, 3.649, 7.276], [2.856, 8.721, 2.411], [4.742, 0.636, 0.501], [3.313, 5.505, 8.118], [2.133, 1.616, 2.375]], "O": [[2.134, 7.952, 7.615], [2.48, 6.214, 10.586], [0.094, 5.647, 10.464], [1.196, 0.493, 7.593], [6.534, 2.78, 4.87], [9.609, 6.421, 5.148], [0.066, 3.413, 1.44], [4.469, 3.17, 6.849], [9.782, 8.939, 6.547], [7.292, 7.896, 5.548], [0.385, 8.602, 10.064], [0.899, 6.58, 2.153], [5.173, 6.825, 2.666], [5.866, 10.479, 5.804], [0.696, 0.959, 4.514], [8.193, 9.985, 0.337], [3.766, 0.643, 4.349], [9.497, 3.025, 3.984], [2.226, 6.321, 5.314], [8.139, 10.444, 4.512], [5.443, 6.086, 0.035], [4.437, 3.419, 0.404], [7.357, 1.688, 2.526], [8.867, 0.811, 6.875], [6.568, 4.204, 1.812], [5.974, 2.244, 9.282], [9.784, 1.121, 9.349], [3.337, 1.73, 8.873], [5.889, 4.66, 8.403], [8.128, 5.9, 10.344], [4.298, 8.144, 4.969], [8.096, 8.131, 8.954], [5.989, 8.649, 10.475], [8.867, 5.137, 2.266], [0.261, 8.329, 3.977], [7.299, 5.302, 4.699], [3.074, 5.16, 2.5], [3.259, 8.708, 10.279], [9.969, 3.658, 9.043], [0.024, 6.319, 7.705], [5.308, 7.428, 8.034], [8.011, 2.633, 0.022], [7.885, 3.155, 7.235], [2.781, 3.165, 4.46], [4.796, 2.273, 2.813], [4.703, 5.479, 5.704], [1.768, 9.432, 5.508], [3.921, 9.917, 7.762]], "Si": [[8.026, 6.443, 5.672], [7.276, 9.35, 9.709], [3.329, 1.991, 3.505]]}}, "run_times": ["melt and quench on the learned potential PET-MAD-S 1.6 (with VASP's single points, to correct its pressure), 6 runs (97 to 99 atoms): 5,085 to 7,210 s each on 4 vCPUs (AMD EPYC).", "r²SCAN+rVV10 relaxation in VASP, 6 runs (97 to 99 atoms): 263 to 429 s each on 16 vCPUs (AMD EPYC, Intel Xeon).", "r²SCAN response to a field in VASP, 4 runs (97 to 99 atoms): 765 to 1,807 s each on 16 vCPUs (AMD EPYC, Intel Xeon).", "r²SCAN+rVV10 force constants in VASP, 4 runs (97 to 99 atoms): 437 to 798 s each on 16 vCPUs (AMD EPYC, Intel Xeon).", "r²SCAN+rVV10 elastic constants in VASP, 6 runs (97 to 99 atoms): 639 to 1,410 s each on 16 vCPUs (AMD EPYC, Intel Xeon).", "HSE06 levels in VASP, 4 runs (97 to 99 atoms): 178 to 318 s each on 16 vCPUs (AMD EPYC).", "r²SCAN optical spectrum in VASP, 4 runs (97 to 99 atoms): 413 to 1,080 s each on 16 vCPUs (AMD EPYC, Intel Xeon)."]}